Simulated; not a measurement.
{"formula": "SnNb3S6", "space_group": "P6_322", "property": "relaxed structure and formation energy", "method": {"name": "r²SCAN", "program": "dft", "known_error": "On compounds other than oxides and halides in our tests, it missed measured formation enthalpies by 0.06 eV per atom and volumes by 1.6% on average. Its competing phases and elements may have used any of our builds. Put on one zero, their energies agreed within 0.13 meV per atom in nine of ten, but about one magnetic run in fifty ended in another state."}, "notes": ["A learned potential took the relaxation's first steps, and DFT finished it. No distortion of lower symmetry was looked for, except any that an order of spins or orbitals brings, so the crystal may be unstable against one.", "The values with spin–orbit coupling rest on a further run, with no atom moved. All the others leave it out.", "The hull is built from a list of measured and predicted phases of these elements, in the same method. Most of those were relaxed by a learned potential and then loosely by DFT, which in a few left the potential's cell as it was.", "In our tests the cohesive energies of 22 transition metals missed by 0.4 eV per atom on average, and a compound carries its elements' errors in proportion.", "The states at the Fermi level are averaged over about 0.1 eV.", "A label such as Nb1 counts that element's sites, in the structure's order.", "The formation energy is relative to grey Sn, bcc Nb and orthorhombic S₈."], "structure": {"cell": {"a": 5.827, "c": 14.481}, "sites": [["Sn", "2c", "1/3", "2/3", 0.25], ["Nb", "2a", 0, 0, 0], ["Nb", "4f", "1/3", "2/3", 0.5012], ["S", "12i", -0.0003, 0.3325, 0.6072]], "relaxed_in": "r²SCAN", "before_relaxation": {"source": "a calculated one from the Materials Project", "space_group": "P6_322", "cell": {"a": 5.85, "c": 14.453}, "sites": [["Sn", "2c", "1/3", "2/3", 0.25], ["Nb", "2a", 0, 0, 0], ["Nb", "4f", "1/3", "2/3", 0.5011], ["S", "12i", 0.0003, 0.3327, 0.6077]]}}, "values": {"formation_energy_eV_per_atom": -1.182, "energy_above_hull_meV_per_atom": 0, "cohesive_energy_eV_per_atom": 5.21, "band_gap_eV": 0.0, "states_at_fermi_level_per_eV_per_atom": 0.29, "unenhanced_sommerfeld_coefficient_mJ_per_K2_per_mol_of_atoms": 0.69, "density_g_per_cm3": 4.6, "volume_Å3_per_atom": 21.29, "magnetic_order": "none", "formation_energy_with_spin_orbit_eV_per_atom": -1.179, "band_gap_with_spin_orbit_eV": 0.0, "states_at_fermi_level_with_spin_orbit_per_eV_per_atom": 0.29, "dimensions_of_bonding": 3, "is_polar": false, "nearest_neighbours_Å": {"Nb–S": 2.48, "Sn–S": 2.84}, "neighbours": {"Sn": "6 S at 2.84 Å", "Nb1": "6 S at 2.48 Å and 6 Nb at 3.36 Å [NbS₆ trigonal prism]", "Nb2": "6 S (3 at 2.48 and 3 at 2.50 Å) and 6 Nb at 3.36 Å [NbS₆ trigonal prism]", "S": "3 Nb (2 at 2.48 and 1 at 2.50 Å) and 1 Sn at 2.84 Å"}, "shortest_distances_of_other_pairs_Å": {"Sn–Nb": 3.64}, "lowest_mixture_of_other_formulas": [{"formula": "Nb3S5", "space_group": "P1", "share_of_atoms": 0.8, "formation_energy_eV_per_atom": -1.31, "structure_is_from": "the Materials Project"}, {"formula": "SnS", "space_group": "Pnma", "share_of_atoms": 0.2, "formation_energy_eV_per_atom": -0.488, "structure_is_from": "the Materials Project"}], "energy_above_that_mixture_meV_per_atom": -36}, "measured": ["Measured on SnNb3S6 (hexagonal, Sn-intercalated NbS2): density 4.707 g/cm³ (calculated from X-ray cell)."], "notes_on_the_results": {"notes": ["Through its 6 S, Sn shares faces with 2 Nb, and corners with 12 Nb. Through its 6 S, Nb1 shares edges with 6 Nb, and corners with 6 Sn. Through its 6 S, Nb2 shares a face with 1 Sn, edges with 6 Nb, and corners with 3 Sn.", "Another structure of this formula, one from the Materials Project in space group P6_3/mcm, is level with the crystal, and has nearly the same volume.", "The relaxed crystal is itself among the listed phases, one from the Materials Project, and the Materials Project or the COD lists a sample in its space group.", "No lower state came from starting with parallel spins.", "Its electrons could fill whole bands, but these overlap the next by at least 1.47 eV."]}, "run_times": {"relaxation_and_ground_state": ["r²SCAN single point, 2 runs (20 atoms): 11 s (108 k-points, light settings) and 15 s (32 k-points, spin-polarised) on 4 vCPUs (AMD EPYC).", "r²SCAN single point, 3 runs (20 atoms): from 7 s (108 k-points, spin-polarised, light settings) to 11 s (324 k-points) on 16 vCPUs (AMD EPYC), summing to 27 s.", "r²SCAN relaxation, 2 runs (20 atoms): 8 s (147 k-points, 5 steps) and 14 s (324 k-points, 4 steps) on 16 vCPUs (AMD EPYC).", "r²SCAN single point with band energies (20 atoms, 147 k-points, bands at 72 k-points): 13 s on 16 vCPUs (AMD EPYC).", "r²SCAN single point with density of states (20 atoms, 50 k-points, 400-point k-mesh for the density of states): 9 s on 16 vCPUs (AMD EPYC).", "r²SCAN+SOC single point with density of states (20 atoms, 50 k-points, 400-point k-mesh for the density of states): 27 s on 16 vCPUs (AMD EPYC).", "Together these used 28 vCPU-minutes."]}}